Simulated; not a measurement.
{"formula": "MnRh6Ga", "space_group": "P4/mmm", "property": "magnetocrystalline anisotropy and orbital moments", "method": {"name": "r²SCAN with spin–orbit coupling, in the projected form, by second variation, summed by tetrahedra", "program": "dft", "known_error": "On 20 ferromagnetic metals in our tests, given their measured structures and orders, it had the measured easy direction for 16 and the anisotropy constant within a factor of two for 10, but another order can reverse its sign. r²SCAN has no unique form for spins that can tilt. On 60 random magnets with small cells, in the DFT code but with smearing, older PAW data and coarser k-meshes, the spin–orbit part in its multicollinear form, which we trust less, differed from the projected form's by a median of 21%, and had the other sign for 6. In the projected form, second variation came within 10% of self-consistent runs for 56 of the 58 of those that had both."}, "notes": ["The anisotropy is for 0 K, and includes the dipolar energy. We haven't tested the orbital moments against measurements.", "An element's sites are numbered as they come in the structure.", "The remaining notes are on the crystal's structure and ground state.", "r²SCAN can give a metal moments that are too large, or that the real one lacks, and can choose the wrong order."], "structure": {"cell": {"a": 5.378, "c": 3.79}, "sites": [["Mn", "1a", 0, 0, 0], ["Rh", "2f", 0, 0.5, 0], ["Rh", "4k", 0.2495, 0.2495, 0.5], ["Ga", "1c", 0.5, 0.5, 0]], "relaxed_in": "r²SCAN", "starting_structure": "a calculated one from the Alexandria database"}, "values": {"anisotropy_constant_MJ_per_m3": -0.51, "anisotropy_energy_meV_per_magnetic_atom": -0.35, "easy_plane_at_right_angles_to": "c", "direction_is_clear_of_the_k_point_error": true, "orbital_moments_μB": {"spins along c": {"Mn": 0.025, "Rh2": -0.003}, "spins along a": {"Mn": 0.028, "Rh2": -0.005}}}, "ground_state": {"method": "r²SCAN", "program": "dft", "energy_above_hull_meV_per_atom": 73, "magnetic_order": "antiferromagnetic"}, "notes_on_the_results": {"notes": ["In the calculated order, spins are parallel out to 3.79 Å, and opposed in all of the Mn–Mn pairs at 5.38 Å and in all at 6.58 Å. The real crystal's pattern can be another.", "Spin–orbit coupling is added to the collinear state by second variation. In r²SCAN the spin moments within atomic spheres are Mn ±3.61 μB.", "The spins lie in the plane at right angles to c. Along c they cost 0.351 meV per magnetic atom more, so K = −0.51 MJ/m³, to within about 0.05 from the k-points and how they are summed.", "In meV per magnetic atom, the energy along a less that along c is made of −0.398 from spin–orbit coupling in second variation with smearing, +0.001 from removing the smearing and +0.046 from the dipolar fields between the atoms (without a sample's shape). Half the change in each element's spin–orbit energy is Mn −0.025, Rh −0.377, Ga +0.013. That splits what two elements cause together equally between them, and would add up to the first part if second order were exact.", "Orbital moments are means over a site's atoms, projected on orthogonalised (Löwdin) atomic orbitals, in second variation, and positive where parallel to the atom's spin.", "The dipolar part is summed over the spin density of the run without spin–orbit coupling. It leaves out each atom's field on itself, taking an atom to be all the points that lie nearest to it.", "In its projected form, r²SCAN sees the spin density only along the direction that is being tested, so a tilt of the spins away from that direction has no exchange field.", "The finest k-mesh has 2,000 points. The directions' energies are summed on it by tetrahedra, which have no smearing but converge more slowly with the k-mesh. The density, the spin and orbital moments and the elements' shares have a Gaussian smearing of 0.1 eV. The PAW data and the cutoff, of 528 eV, are the defaults of the DFT code."]}, "run_times": {"this_property": ["r²SCAN single point (16 atoms, 250 k-points, spin-polarised): 19 s on 8 vCPUs (Intel Xeon).", "NumPy and SciPy, dipolar sum over the spin density: 6 s on 8 vCPUs (Intel Xeon).", "r²SCAN single point with force-theorem magnetic anisotropy, continued from the converged state (16 atoms, 250 k-points, 2,000-point k-mesh for the non-self-consistent bands, spin-polarised): 3.9 min on 8 vCPUs (Intel Xeon).", "Together these used 34 vCPU-minutes."]}}